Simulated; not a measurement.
{"formula": "Ca3Ir7B2", "space_group": "R-3m", "property": "electric field gradients and quadrupole couplings", "method": {"name": "r²SCAN", "program": "dft", "known_error": "These runs use's own PAW data, which differ from the ground state's."}, "notes": ["The gradients are for atoms at rest. Vzz is the tensor's principal value of largest size. A coupling is the size of eQVzz/h, for the isotope's tabulated quadrupole moment Q (Stone, IAEA, INDC(NDS)-0833, 2021). A site's number counts its element's sites in the structure's order.", "Spin–orbit coupling is left out, which can move the gradients at and beside Ir. In our tests it moved some heavy elements' by next to nothing, and Bi's in Bi₂Se₃ by over half."], "caution": "Some of these results are doubtful; see the notes after them.", "structure": {"cell": {"a": 5.396, "c": 22.361}, "sites": [["Ca", "3a", 0, 0, 0], ["Ca", "6c", 0, 0, 0.1413], ["Ir", "3b", 0, 0, 0.5], ["Ir", "18h", 0.1658, 0.8342, 0.264], ["B", "6c", 0, 0, 0.3362]], "relaxed_in": "r²SCAN", "starting_structure": "a calculated one from the Alexandria database"}, "values": {"sites": {"Ca1": {"Vzz_1e21_V_per_m2": 2.2, "asymmetry": 0.0, "isotope": "43Ca", "quadrupole_coupling_size_MHz": 2.17, "highest_NQR_line_MHz": 0.466}, "Ca2": {"Vzz_1e21_V_per_m2": 0.28, "asymmetry": 0.0, "isotope": "43Ca", "quadrupole_coupling_size_MHz": 0.278, "highest_NQR_line_MHz": 0.059}, "Ir1": {"Vzz_1e21_V_per_m2": -20.9, "asymmetry": 0.0, "Vzz_axis": "along c", "isotope": "191Ir", "quadrupole_coupling_size_MHz": 412, "highest_NQR_line_MHz": 206}, "Ir2": {"Vzz_1e21_V_per_m2": -24.3, "asymmetry": 0.09, "Vzz_axis": "at 52° to its shortest bond (to B)", "isotope": "191Ir", "quadrupole_coupling_size_MHz": 479, "highest_NQR_line_MHz": 240}, "B": {"Vzz_1e21_V_per_m2": -0.6, "asymmetry": 0.0, "isotope": "11B", "quadrupole_coupling_size_MHz": 0.59, "highest_NQR_line_MHz": 0.295}}}, "ground_state": {"method": "r²SCAN", "program": "dft", "energy_above_hull_meV_per_atom": 71, "magnetic_order": "none"}, "notes_on_the_results": {"notes": ["By Löwdin's projections in the DFT code, Ir1's d orbitals hold 7.92 electrons, and dxy + dx²−y² − (dxz + dyz)/2 − dz² is +0.32, with z along the axis of Vzz; Ir2's d orbitals hold 7.97 electrons, and dxy + dx²−y² − (dxz + dyz)/2 − dz² is +0.31, with z along the axis of Vzz. These counts move charge from anions to cations, so they compare only between sites with like neighbours, and to about 0.03 electron. A positive imbalance makes Vzz more positive, but uneven p orbitals, which aren't counted, often outweigh it.", "The gradient at Ir1 and Ir2 is less sure than the known error says.", "At Ca1, Ca2 and B, a coarser mesh of k-points may change the gradient by up to a quarter, or by 0.04 × 10²¹ V/m² where it is small."]}, "run_times": {"this_property": ["r²SCAN single point with electric field gradients (12 atoms, 1,323 k-points): 51 s on 4 vCPUs (Intel Xeon).", "r²SCAN single point with electric field gradients on a coarser k-mesh as a check (12 atoms, 500 k-points): 29 s on 4 vCPUs (Intel Xeon).", "r²SCAN single point (12 atoms, 500 k-points): 29 s on 4 vCPUs (AMD EPYC).", "Together these used 7.3 vCPU-minutes."]}}